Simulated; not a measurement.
{"film": "amorphous InGaZnO₄", "defect": "one added H", "method": "Plane-wave PAW DFT in VASP 6.6.1, with the potentials In_d, Ga_d_GW, Zn, O and H, at 450 eV, in a periodic amorphous cell of about 72 metal atoms, made self-consistent at the one k-point (¼, ¼, ¼). Each run begins with a rough one in PBEsol, which in a charged cell gives a BRMIX warning, as it starts from neutral atoms. Every run is a single point at a structure that r²SCAN relaxed in our DFT code, in a cell that a learned potential had quenched. A defect's structure is a minimum from a search about one site. It needn't be the lowest there, nor its charge the stable one. The cell has one defect for about 100 O, and a uniform background cancels any charge. Its O are matched to the perfect film's by the least movement, which also names any vacant site, and a distance from the defect is from the nearest of that site and its H. r²SCAN and LAK are meta-GGAs, and HSE06 is a screened hybrid. A shift is a core electron's binding energy, as XPS sees it, less its element's mean in the perfect cell. An initial-state shift has no hole, and is that of the depth of r²SCAN's 1s level, for the metals too. A shift with the hole comes from the cost in total energy of taking an electron from one atom's O 1s, In 3d, Ga 2p or Zn 2p shell and out of the cell, while the valence electrons relax, without spin, and the atoms and the other core electrons are held. That cost less the 1s level's depth is set against its mean over eight O, or two atoms of that metal, drawn at random from the perfect cell, and the difference is added to the initial-state shift. A defect's cell is aligned with the perfect one on the levels of the half of the atoms that lie furthest from the defect. The atoms described are any hydroxyl's O, the nearest metal to any H on metal and, where electrons are trapped, the nearby metal or pair of metals whose spheres gain most s electrons in r²SCAN. Beside an H, those must also match the metals that hold the electrons in our DFT code. If that leaves no O or no metal, the most changed one is added, which is that within 4 Å whose 1s level the defect moves most, up or down. In, Ga and Zn count as bonded to O within 2.65, 2.35 and 2.5 Å, and to H within 2.45, 2.2 and 2.25, and H to O within 1.3.", "film's_making": "The film is modelled by 8 cubic, periodic and stoichiometric cells of 168 atoms, with no surface and no hydrogen of their own. A learned potential cooled each from a melt, at 10 K/ps from 1,900 to 700 K, at no pressure. r²SCAN relaxed the cells to zero pressure, though a cube keeps a shear stress of about 1 GPa, and aged them: it put a vacancy (neutral, and +2) or a proton at each O, or a hydride beside each metal atom, relaxed, undid that and relaxed again, and kept any form that was over 0.04 eV lower with no O–O or metal–metal bond. A wider search can still find lower ones. A sputtered or ALD film isn't made so, and its structure may differ.", "known_errors": "An initial-state shift can have the wrong sign beside a defect: in our first 450 or so defects, r²SCAN's hole added 0.4 to 1.0 eV at a hydroxyl, and took 0.3 to 1.0 eV from a metal with trapped electrons, 0.2 ± 0.1 from a hydride's metal and 0.1 ± 0.2 from an O beside a vacancy. Beside a charged defect that was alone, with no free carriers, the shifts would be roughly 0.2 eV higher for each positive charge and lower for each negative one, which can be 100% of them, and that isn't added. The few drawn atoms leave the zero of the shifts with a hole unsure by about 0.04 eV, or 8% of a shift of 0.5 eV. In five defects' cells, a cutoff of 600 eV or four k-points moved r²SCAN's shifts by at most 0.01 eV, or 2% of their mean size. Between gases, such shifts were within about 5% of those of PySCF with all electrons, though each metal had only two or three gases. No larger cell was tried, and no second code has repeated a film.", "lab_check": "Against hydroxyls' measured O 1s shifts in eight crystalline hydroxides and oxyhydroxides, r²SCAN's were 14% (0.16 eV) off on average, mostly too small, which passes our bar of 25%. LAK's and HSE06's were 12% off. In amorphous InGaZnO₄, ZnGa₂O₄ and ZnAl₂O₄, seven separations of O 1s from a metal's line, less the same in that metal's own oxide, were 92% (0.23 eV) off in r²SCAN, which misses that bar, though the sources themselves scatter by 0.1 to 0.3 eV. The shifts of metal–metal bonds in GaSe and InSe had the right sign and were 33% too small, but are too few for a test. No shift at a vacancy or a hydride was checked.", "series": "XPS shifts: added H atoms in amorphous InGaZnO₄", "cell": {"name": "cell 2, site 132", "atoms_with_no_defect": "In24 Ga24 Zn24 O96", "side_Å": 12.93, "film's_density_g/cm³": 5.84}, "charge": "−1", "hydrogen_is": "H on metal", "atoms_within_4_Å_of_the_defect_or_described_below,_by_their_numbers_in_this_cell,_xyz_in_Å": "H 168: 0.00 0.00 0.00; Zn 65: -0.88 1.21 -0.75; Zn 59: 1.35 -0.89 -0.44; In 1: 0.75 1.49 1.94; O 156: 1.84 1.84 0.25; O 92: 0.36 -2.32 -1.36; O 117: 0.11 -0.34 2.75; O 141: -1.15 2.34 1.09; O 114: -2.38 0.43 -1.65; O 167: 2.40 -1.53 1.02; O 132: -2.81 0.06 1.14; O 123: 0.29 2.16 -2.12; O 95: 2.44 -0.04 -1.84; Ga 35: 2.09 1.77 -1.78; O 79: -0.59 -2.93 1.47; Zn 58: -2.24 -1.78 1.71; Ga 39: -0.29 -3.54 -0.24; In 3: 1.22 -2.15 2.64; Ga 25: -3.64 -0.45 -0.58; Ga 47: -2.71 1.69 1.94; Zn 71: 0.32 -1.97 -3.21", "about_this_form": ["This form came from a search for H on metal, which usually isn't the lowest at this charge: in r²SCAN a hydroxyl beside a metal–metal bond is often lower."], "atoms": [{"line": "O 1s of atom 156", "is": "the most changed O within 4 Å", "neighbours_(and_how_many_O_each_metal_has)": "Ga at 2.04 Å (5 O), In at 2.05 Å (5 O), In at 2.18 Å (6 O)", "from_the_defect_Å": 2.61, "in_the_perfect_film": "Zn at 1.98 Å (4 O), Zn at 2.01 Å (4 O), In at 2.09 Å (5 O), Ga at 2.28 Å (5 O)", "moved_from_there_Å": 1.23, "initial-state_shift_in_r²SCAN_eV": -0.71, "of_which_the_change_from_the_perfect_film_eV": -0.63, "shift_with_the_hole_eV": {"r²SCAN": -0.8, "LAK": -0.8, "HSE06": -0.81}}, {"line": "Zn 2p of atom 65", "is": "the nearest metal to an H on metal", "neighbours": "O at 1.92, 2.03 and 2.18 Å; H at 1.67 Å; nearest metal Zn at 3.07 Å", "from_the_defect_Å": 1.67, "in_the_perfect_film": "O at 1.90, 1.98, 2.10 and 2.19 Å; nearest metal Ga at 3.10 Å", "moved_from_there_Å": 0.1, "initial-state_shift_in_r²SCAN_eV": 0.33, "of_which_the_change_from_the_perfect_film_eV": 0.14, "shift_with_the_hole_eV": {"r²SCAN": 0.08, "LAK": 0.06, "HSE06": 0.07}}], "other_atoms_within_4_Å": {"columns": "the atom (and its neighbours), its distance from the defect in Å, its initial-state shift in r²SCAN, and the change in that from the perfect film, in eV", "rows": ["Zn 59 (3 O and 1 H, was 4 O) 1.68 -0.11 0.41", "In 1 (5 O) 2.56 0.35 -0.04", "O 92 (GaZn2) 2.72 -0.41 -0.23", "O 117 (In2Zn) 2.77 -0.45 0.01", "O 141 (In2GaZn) 2.83 0.34 0.04", "O 114 (GaZn2) 2.93 -0.46 -0.08", "O 167 (In2Zn) 3.03 -0.56 -0.01", "O 132 (Ga2Zn) 3.03 -0.82 -0.01", "O 123 (Ga2Zn) 3.04 0.13 0.04", "O 95 (Ga2Zn) 3.06 0.02 -0.02", "Ga 35 (5 O) 3.27 -0.03 -0.14", "O 79 (InGaZn2) 3.33 -0.07 0.10", "Zn 58 (4 O) 3.33 -0.41 0.12", "Ga 39 (4 O) 3.56 -0.35 -0.04", "In 3 (6 O) 3.62 -0.19 0.01", "Ga 25 (5 O) 3.71 -0.68 0.00", "Ga 47 (4 O) 3.74 0.00 0.03", "Zn 71 (4 O) 3.78 0.16 0.05"]}, "initial-state_shifts_in_r²SCAN_of_the_cell's_96_O": {"mean_change_from_the_perfect_film_of_the_10_within_4_Å_eV": -0.08, "greatest_eV": {"here": 0.61, "at_the_same_sites_in_the_perfect_film": 0.64}, "number_over_+0.8_eV": {"here": 0, "at_the_same_sites_in_the_perfect_film": 0}}, "rough_addition_to_the_shifts_beside_the_defect_if_it_were_alone,_with_no_background_or_free_carriers,_as_a_point_charge_in_the_film's_calculated_static_permittivity_eV": -0.2, "mean_seconds_for_one_hole_on_16_vCPUs,_with_the_last_two_starting_from_r²SCAN's_orbitals": {"the start in PBEsol": 194, "r²SCAN": 300, "LAK": 356, "HSE06": 2237}, "run_times": ["r²SCAN ground state, with core levels and field gradients, in VASP, 2 runs (168 to 169 atoms): 894 to 1,333 s each on 16 vCPUs (AMD EPYC, Intel Xeon).", "single points with a core hole in r²SCAN, then LAK, then HSE06, in VASP, 2 runs (169 atoms): 3,087 to 3,088 s each on 16 vCPUs (Intel Xeon).", "LAK ground state, with core levels and field gradients, in VASP (169 atoms): 1,160 s on 16 vCPUs (AMD EPYC).", "HSE06 ground state, with core levels and field gradients, in VASP (169 atoms): 3,362 s on 16 vCPUs (Intel Xeon)."]}